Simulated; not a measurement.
{"series": "Exchange of hydroxide, oxide or water for HF, to give Ge(IV) with 1 × fluoride, at a net charge of q", "what_changes": "the net charge q, by protons", "about": "These values are gathered from the members' own records, and the series may have further members that aren't given here. A pair of members is compared in the methods that have both. The methods disagree on it if two put it in opposite orders, each by more than any stated margin, and it's otherwise too close to tell if one is within that margin. Signs are counted likewise. A percentage is null where the mean size is within the margin. Agreement between methods doesn't show that they're right.", "quantities": [{"quantity": "log₁₀ K of exchange, with 12 outer waters", "methods_and_checks": ["Single points in def2-TZVPD and SMD water, with any CCSD(T) in a local approximation (DLPNO) and near its basis limit, on B3LYP-D4's structures and vibrations of the lowest forms that a learned potential proposed, at 25 °C. Any CCSD(T) has ωB97M-V's outer waters. All methods share their arrangements, which scatter by about 6 kJ/mol a solute, so small differences between members may be chance. We found too few measured constants of this sort to check it. As a rough guide, this is the check of our binding constants. Against 553 binding constants that were measured, or follow from measured constants, ωB97M-V's values with 12 outer waters were 2.5 powers of ten off on average (50% of their mean size), with a mean error of +1.8."], "members": [{"member": "q = 0", "note": "[Ge(OH)₄] + HF ⇌ [GeF(OH)₃(H₂O)].", "ωB97M-V": 3.4, "PBE0-D3(BJ)": 0.4, "r²SCAN-D4": 2.3, "CCSD(T)": 1.1}, {"member": "q = −1", "note": "[Ge(OH)₅]⁻ + HF ⇌ [GeF(OH)₄]⁻ + H₂O.", "ωB97M-V": 5.8, "PBE0-D3(BJ)": 5.1, "r²SCAN-D4": 4.1, "CCSD(T)": 5.4}, {"member": "q = −2", "note": "[Ge(OH)₆]²⁻ + HF ⇌ [GeF(OH)₅]²⁻ + H₂O.", "ωB97M-V": 6.1, "PBE0-D3(BJ)": 5.2, "r²SCAN-D4": 4.4, "CCSD(T)": 5.7}], "agreement": {"margin": 0.5, "all methods": {"on_each_member's_sign": {"agree": 2, "disagree": 0, "too_close_to_tell": 1}, "on_each_pair's_order": {"agree": 2, "disagree": 0, "too_close_to_tell": 1}}, "PBE0-D3(BJ) against ωB97M-V": {"on_each_member's_sign": {"agree": 2, "disagree": 0, "too_close_to_tell": 1}, "on_each_pair's_order": {"agree": 2, "disagree": 0, "too_close_to_tell": 1}, "mean_difference": -1.53, "mean_absolute_difference_as_percent_of_the_mean_size": 30.1, "mean_absolute_difference_in_changes_between_members_as_percent_of_their_mean_size": 85.2}, "r²SCAN-D4 against ωB97M-V": {"on_each_member's_sign": {"agree": 3, "disagree": 0}, "on_each_pair's_order": {"agree": 2, "disagree": 0, "too_close_to_tell": 1}, "mean_difference": -1.5, "mean_absolute_difference_as_percent_of_the_mean_size": 29.4, "mean_absolute_difference_in_changes_between_members_as_percent_of_their_mean_size": 22.2}, "CCSD(T) against ωB97M-V": {"on_each_member's_sign": {"agree": 3, "disagree": 0}, "on_each_pair's_order": {"agree": 2, "disagree": 0, "too_close_to_tell": 1}, "mean_difference": -1.03, "mean_absolute_difference_as_percent_of_the_mean_size": 20.3, "mean_absolute_difference_in_changes_between_members_as_percent_of_their_mean_size": 70.4}}}, {"quantity": "log₁₀ K of exchange, with no outer waters", "methods_and_checks": ["Single points in def2-TZVPD and SMD water, with any CCSD(T) in a local approximation (DLPNO) and near its basis limit, on B3LYP-D4's structures and vibrations of the lowest forms that a learned potential proposed, at 25 °C. Each species' form was chosen by ωB97M-V, allowing for outer waters, and so needn't be its lowest without them, or in another method. We found too few measured constants of this sort to check it. As a rough guide, this is the check of our binding constants. Against 553 binding constants that were measured, or follow from measured constants, ωB97M-V's values with no outer waters were 9.3 powers of ten off on average (185% of their mean size), with a mean error of +9.3."], "members": [{"member": "q = 0", "note": "[Ge(OH)₄] + HF ⇌ [GeF(OH)₃(H₂O)].", "ωB97M-V": 2.9, "PBE0-D3(BJ)": 1.9, "r²SCAN-D4": 3.7, "LC-ωPBE-D3(BJ)": 2.0, "CCSD(T)": 0.6}, {"member": "q = −1", "note": "[Ge(OH)₅]⁻ + HF ⇌ [GeF(OH)₄]⁻ + H₂O.", "ωB97M-V": 10.2, "PBE0-D3(BJ)": 10.1, "r²SCAN-D4": 10.5, "LC-ωPBE-D3(BJ)": 10.5, "CCSD(T)": 9.8}, {"member": "q = −2", "note": "[Ge(OH)₆]²⁻ + HF ⇌ [GeF(OH)₅]²⁻ + H₂O.", "ωB97M-V": 11.5, "PBE0-D3(BJ)": 11.4, "r²SCAN-D4": 11.8, "LC-ωPBE-D3(BJ)": 11.8, "CCSD(T)": 11.1}], "agreement": {"margin": 0.5, "all methods": {"on_each_member's_sign": {"agree": 3, "disagree": 0}, "on_each_pair's_order": {"agree": 3, "disagree": 0}}, "PBE0-D3(BJ) against ωB97M-V": {"on_each_member's_sign": {"agree": 3, "disagree": 0}, "on_each_pair's_order": {"agree": 3, "disagree": 0}, "mean_difference": -0.4, "mean_absolute_difference_as_percent_of_the_mean_size": 4.9, "mean_absolute_difference_in_changes_between_members_as_percent_of_their_mean_size": 10.5}, "r²SCAN-D4 against ωB97M-V": {"on_each_member's_sign": {"agree": 3, "disagree": 0}, "on_each_pair's_order": {"agree": 3, "disagree": 0}, "mean_difference": 0.467, "mean_absolute_difference_as_percent_of_the_mean_size": 5.7, "mean_absolute_difference_in_changes_between_members_as_percent_of_their_mean_size": 5.8}, "LC-ωPBE-D3(BJ) against ωB97M-V": {"on_each_member's_sign": {"agree": 3, "disagree": 0}, "on_each_pair's_order": {"agree": 3, "disagree": 0}, "mean_difference": -0.1, "mean_absolute_difference_as_percent_of_the_mean_size": 6.1, "mean_absolute_difference_in_changes_between_members_as_percent_of_their_mean_size": 14.0}, "CCSD(T) against ωB97M-V": {"on_each_member's_sign": {"agree": 3, "disagree": 0}, "on_each_pair's_order": {"agree": 3, "disagree": 0}, "mean_difference": -1.03, "mean_absolute_difference_as_percent_of_the_mean_size": 12.6, "mean_absolute_difference_in_changes_between_members_as_percent_of_their_mean_size": 22.1}}}, {"quantity": "the product's shortest bond from the centre to that ligand, in Å", "methods_and_checks": ["B3LYP-D4 in C-PCM water, with no outer waters. Each species' form was chosen by ωB97M-V, allowing for outer waters, and so needn't be its lowest without them, or in another method."], "members": [{"member": "q = 0", "note": "In [GeF(OH)₃(H₂O)].", "B3LYP-D4": 1.814}, {"member": "q = −1", "note": "In [GeF(OH)₄]⁻.", "B3LYP-D4": 1.864}, {"member": "q = −2", "note": "In [GeF(OH)₅]²⁻.", "B3LYP-D4": 1.899}]}]}